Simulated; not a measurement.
{"formula": "MnCl6F2", "space_group": "C2/m", "property": "band gap", "method": {"name": "HSE06, without phonons or spin–orbit coupling", "program": "dft", "known_error": "In our tests HSE06 and r²SCAN disagreed on which magnets are half-metals, as on Co₂MnSi and Co₂FeSi, and we have no test of one spin's gap against measurement."}, "notes": ["HSE06 exaggerates a metal's splitting of the spins, and can make a half-metal of one that really has no such gap, or no moments.", "The calculation keeps the crystal's symmetry, so it could miss a gap that needs orbitals or charges to order, or atoms to pair.", "The remaining notes are on the crystal's structure and ground state.", "Without a U, r²SCAN+rVV10 can turn an insulating oxide or halide with moments into a metal.", "r²SCAN+rVV10 can give a metal moments that are too large, or that the real one lacks, and can choose the wrong order."], "caution": "The crystal's structure or ground state is in some doubt; see the notes after the results.", "structure": {"cell": {"a": 8.298, "b": 15.589, "c": 3.197, "beta": 111.04}, "sites": [["Mn", "2a", 0, 0, 0], ["Cl", "4g", 0, 0.1456, 0], ["Cl", "8j", 0.1296, 0.3469, 0.6268], ["F", "4i", 0.1568, 0, 0.7086]], "relaxed_in": "r²SCAN+rVV10", "starting_structure": "a calculated one from the Alexandria database"}, "values": {"band_gap_eV": 0.0, "gap_of_one_spin_eV": 3.25}, "ground_state": {"method": "r²SCAN+rVV10", "program": "dft", "energy_above_hull_meV_per_atom": 106, "band_gap_eV": 0.0, "magnetic_order": "ferromagnetic", "kind_of_order_is_decided_in_this_method": false}, "notes_on_the_results": {"notes": ["It is a half-metal in HSE06: the minority spin has a gap of 3.25 eV, with the Fermi level about 0.2 eV above the gap's lower edge.", "In r²SCAN+rVV10 it isn't a half-metal.", "The remaining notes are on the crystal's structure and ground state.", "The crystal's relaxation began in space group P-1 with 9 atoms in the primitive cell, and ended within 0.03 Å of the higher symmetry of space group C2/m.", "The magnetic order is undecided, since the lowest states are too close to rank with confidence."]}, "run_times": {"this_property": ["HSE06 single point with band energies, 2 runs (9 atoms, 108 k-points, bands at 11 k-points, spin-polarised): 42 to 43 s each on 16 vCPUs (AMD EPYC).", "PBEsol+U single point, 2 runs (9 atoms, 16 k-points, spin-polarised): 6 to 8 s each on 4 vCPUs.", "PBEsol+U search for the lowest filling of the orbitals (9 atoms, 16 k-points, spin-polarised, light settings): 7 s on 4 vCPUs (Intel Xeon).", "Together these used 24 vCPU-minutes."]}}